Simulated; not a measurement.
{"formula": "Mg3Au12Ga", "space_group": "P4/mmm", "property": "optical response and colour of a metal", "method": {"name": "r²SCAN", "program": "dft", "known_error": "In our tests on 21 metals, its reflectance near 633 nm missed the measured one by 4 percentage points in the median, but by 19 to 28 in copper, TiN and AuAl₂, and in an earlier test by 38 in VN."}, "notes": ["The spectrum is that of independent particles, without local fields or spin–orbit coupling. The free electrons' damping isn't calculated, but taken as 0.1 eV. The transitions between bands are smeared by 0.1 eV, and their lifetimes, which would smooth peaks and dips, are left out.", "A reflectance is a flat surface's at normal incidence, and the colour is that of its mirror reflection in daylight. They and ε are means over polarisations. The film is free-standing and has that mean ε, and the sunlight is AM1.5G. The sphere is far smaller than the wavelength, and a value for a range is a mean over photon energy. The dip is the lowest clear local minimum from 390 to 750 nm, and its place is only rough.", "r²SCAN puts the filled d bands of Au too high, so any transitions from them begin too low, in a true metal by some tenths of an eV.", "The lowest plasmon is taken as the first energy at which ε₁ rises through zero with an ε₂ under 2, or under 5 if that zero is sharp."], "structure": {"cell": {"a": 4.112, "c": 16.351}, "sites": [["Mg", "1a", 0, 0, 0], ["Mg", "2g", 0, 0, 0.2504], ["Au", "1c", 0.5, 0.5, 0], ["Au", "1d", 0.5, 0.5, 0.5], ["Au", "2h", 0.5, 0.5, 0.2503], ["Au", "4i", 0, 0.5, 0.1251], ["Au", "4i", 0, 0.5, 0.375], ["Ga", "1b", 0, 0, 0.5]], "relaxed_in": "r²SCAN", "starting_structure": "a calculated one from the Alexandria database"}, "values": {"unscreened_plasma_energy_of_free_electrons_eV": 6.89, "least_unscreened_plasma_energy_over_polarisations_eV": 6.4, "polarisation_of_plasmon_and_onset": "across c", "lowest_plasmon_eV": null, "interband_onset_eV": null, "reflectance_percent": {"450 nm": 54, "550 nm": 61, "633 nm": 70, "650 nm": 71}, "permittivity_at_633_nm": {"ε1": -10, "ε2": 9.3}, "dip_in_reflectance": {"wavelength_nm": 470, "reflectance_percent": 53}, "interband_ε2": {"0.5 eV": 101, "0.75 eV": 29, "1 eV": 14, "1.25 eV": 7.5, "1.5 eV": 4.8, "2 eV": 8.7, "3 eV": 9.1, "5 eV": 4.8}, "plasmonic_quality_−ε1/ε2_at_633_nm": 1.1, "colour_CIELAB": {"L*": 83, "a*": 5, "b*": 7, "C*": 8}, "sunlight_absorbed_by_an_opaque_piece_percent": 23, "daylight_through_a_10_nm_film_percent": 39, "width_of_hyperbolic_range_eV": 0.0, "absorption_of_a_small_sphere_in_water_um2_per_um3": {"400 to 700 nm": 24, "700 to 1350 nm": 2.0}, "mean_interband_ε2_from_800_to_2500_nm": 23}, "ground_state": {"method": "r²SCAN", "program": "dft", "energy_above_hull_meV_per_atom": 43, "magnetic_order": "none"}, "notes_on_the_results": {"notes": ["The free electrons' plasma energy is 6.89 eV (7.1 across c and 6.4 along c). The plasmon is given for light polarised across c, where the crystal conducts best. That polarisation's ε₁ first rises through zero at 7.64 eV, but with an ε₂ of 3.3 that is too damped to count as a plasmon. With such a loss a zero counts only if its width is under a fifth of its energy, and this one's width is more than that energy. That polarisation has no plasmon up to 22 eV.", "Up to 8 eV, the mean ε₂ of the transitions between bands has a local peak of 11 at 2.8 eV. For light polarised across c, the ε₂ of the transitions between bands is already over 1 at 0.3 eV, the lowest energy that is looked at, so no onset is given.", "The absorption of a small sphere of it in water has no strong, clear peak between 0.5 and 5 eV, but rises to 93 μm² per μm³ by 5 eV. The sphere's plasmon needs ε₁ near −3.5 and a small ε₂."]}, "run_times": {"this_property": ["r²SCAN single point with independent-particle optics (16 atoms, 256 k-points, 128-point k-mesh for the optics, 223 bands, k·p interpolation between the k-points): 5.0 min on 4 vCPUs (Intel Xeon)."]}}